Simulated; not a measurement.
{"series": "Si–N pairs in conductors", "what_changes": "the host", "about": "These values are gathered from the members' own records, and the series may have further members that aren't given here. A pair of members is compared in the methods that have both. The methods disagree on it if two put it in opposite orders, each by more than any stated margin, and it's otherwise too close to tell if one is within that margin. Signs are counted likewise. A percentage is null where the mean size is within the margin. Agreement between methods doesn't show that they're right.", "quantities": [{"quantity": "the greatest binding energy among the forms calculated, positive where the two attract, in eV", "methods_and_checks": [{"for": ["Al, with Si (in place of Al) and N (between the sites)"], "about": "Plane-wave PAW DFT in VASP 6.6.1, at 0 K and with no zero-point energy, in one periodic supercell of the ideal crystal. The learned potential PET-MAD proposed starts, and r²SCAN relaxed them. PBEsol and RPBE are single points on those structures, scaled to each one's own volume, and might themselves prefer others. r²SCAN is corrected to a denser k-mesh, on which the other two ran self-consistently. All three share r²SCAN's correction for elastic images. Against five measured pairs of substitutional metals in Cu and Ag, r²SCAN's mean error is 0.03 eV (29%), and it missed our mark on their differences, so close members may be out of order. It binds six measured pairs with interstitial guests in Nb and Ta 8 to 80% too weakly, which met our mark for two interstitials, and missed it for an interstitial with a substitutional guest. Compounds haven't been checked. In three tests in Al and Cu, a larger cell moved r²SCAN's values by 0.001 to 0.08 eV (2 to 60%)."}, {"for": ["Cu, with Si (in place of Cu) and N (between the sites)", "Mo, with Si (in place of Mo) and N (between the sites)", "Ru, with Si (in place of Ru) and N (between the sites)"], "about": "Plane-wave PAW DFT in VASP 6.6.1, at 0 K and with no zero-point energy, in one periodic supercell of the ideal crystal. The learned potential PET-MAD proposed starts, and r²SCAN relaxed them. PBEsol and RPBE are single points on those structures, scaled to each one's own volume, and might themselves prefer others. All three share r²SCAN's corrections for a denser k-mesh and for elastic images. Against five measured pairs of substitutional metals in Cu and Ag, r²SCAN's mean error is 0.03 eV (29%), and it missed our mark on their differences, so close members may be out of order. It binds six measured pairs with interstitial guests in Nb and Ta 8 to 80% too weakly, which met our mark for two interstitials, and missed it for an interstitial with a substitutional guest. Compounds haven't been checked. In three tests in Al and Cu, a larger cell moved r²SCAN's values by 0.001 to 0.08 eV (2 to 60%)."}], "members": [{"member": "Al, with Si (in place of Al) and N (between the sites)", "note": "r²SCAN's are 3.34 Å apart.", "r²SCAN": 0.068, "PBEsol": 0.045, "RPBE": 0.045}, {"member": "Cu, with Si (in place of Cu) and N (between the sites)", "note": "r²SCAN's are 1.73 Å apart. Its own record lists doubts.", "r²SCAN": 0.421, "PBEsol": 0.391, "RPBE": 0.508}, {"member": "Mo, with Si (in place of Mo) and N (between the sites)", "note": "r²SCAN's are 1.76 Å apart. Its own record lists doubts.", "r²SCAN": 0.71, "PBEsol": 0.653, "RPBE": 0.603}, {"member": "Ru, with Si (in place of Ru) and N (between the sites)", "note": "r²SCAN's are 1.71 Å apart. Its own record lists doubts.", "r²SCAN": 0.495, "PBEsol": 0.414, "RPBE": 0.448}], "agreement": {"margin": 0.02, "all methods": {"on_each_member's_sign": {"agree": 4, "disagree": 0}, "on_each_pair's_order": {"agree": 5, "disagree": 1}}, "PBEsol against r²SCAN": {"on_each_member's_sign": {"agree": 4, "disagree": 0}, "on_each_pair's_order": {"agree": 6, "disagree": 0}, "mean_difference": -0.0477, "mean_absolute_difference_as_percent_of_the_mean_size": 11.3, "mean_absolute_difference_in_changes_between_members_as_percent_of_their_mean_size": 10.1}, "RPBE against r²SCAN": {"on_each_member's_sign": {"agree": 4, "disagree": 0}, "on_each_pair's_order": {"agree": 5, "disagree": 1}, "mean_difference": -0.0225, "mean_absolute_difference_as_percent_of_the_mean_size": 15.6, "mean_absolute_difference_in_changes_between_members_as_percent_of_their_mean_size": 30.3}}}, {"quantity": "the binding energy of the closest form calculated (r²SCAN's lowest of any within 0.15 Å of the least distance), positive where the two attract, in eV", "methods_and_checks": [{"for": ["Al, with Si (in place of Al) and N (between the sites)"], "about": "Plane-wave PAW DFT in VASP 6.6.1, at 0 K and with no zero-point energy, in one periodic supercell of the ideal crystal. The learned potential PET-MAD proposed starts, and r²SCAN relaxed them. PBEsol and RPBE are single points on those structures, scaled to each one's own volume, and might themselves prefer others. r²SCAN is corrected to a denser k-mesh, on which the other two ran self-consistently. All three share r²SCAN's correction for elastic images. Against five measured pairs of substitutional metals in Cu and Ag, r²SCAN's mean error is 0.03 eV (29%), and it missed our mark on their differences, so close members may be out of order. It binds six measured pairs with interstitial guests in Nb and Ta 8 to 80% too weakly, which met our mark for two interstitials, and missed it for an interstitial with a substitutional guest. Compounds haven't been checked. In three tests in Al and Cu, a larger cell moved r²SCAN's values by 0.001 to 0.08 eV (2 to 60%)."}, {"for": ["Cu, with Si (in place of Cu) and N (between the sites)", "Mo, with Si (in place of Mo) and N (between the sites)", "Ru, with Si (in place of Ru) and N (between the sites)"], "about": "Plane-wave PAW DFT in VASP 6.6.1, at 0 K and with no zero-point energy, in one periodic supercell of the ideal crystal. The learned potential PET-MAD proposed starts, and r²SCAN relaxed them. PBEsol and RPBE are single points on those structures, scaled to each one's own volume, and might themselves prefer others. All three share r²SCAN's corrections for a denser k-mesh and for elastic images. Against five measured pairs of substitutional metals in Cu and Ag, r²SCAN's mean error is 0.03 eV (29%), and it missed our mark on their differences, so close members may be out of order. It binds six measured pairs with interstitial guests in Nb and Ta 8 to 80% too weakly, which met our mark for two interstitials, and missed it for an interstitial with a substitutional guest. Compounds haven't been checked. In three tests in Al and Cu, a larger cell moved r²SCAN's values by 0.001 to 0.08 eV (2 to 60%)."}], "members": [{"member": "Al, with Si (in place of Al) and N (between the sites)", "note": "r²SCAN's are 1.78 Å apart.", "r²SCAN": -0.07, "PBEsol": -0.079, "RPBE": -0.106}, {"member": "Cu, with Si (in place of Cu) and N (between the sites)", "note": "r²SCAN's are 1.73 Å apart. Its own record lists doubts.", "r²SCAN": 0.421, "PBEsol": 0.391, "RPBE": 0.508}, {"member": "Mo, with Si (in place of Mo) and N (between the sites)", "note": "r²SCAN's are 1.76 Å apart. Its own record lists doubts.", "r²SCAN": 0.71, "PBEsol": 0.653, "RPBE": 0.603}, {"member": "Ru, with Si (in place of Ru) and N (between the sites)", "note": "r²SCAN's are 1.71 Å apart. Its own record lists doubts.", "r²SCAN": 0.495, "PBEsol": 0.414, "RPBE": 0.448}], "agreement": {"margin": 0.02, "all methods": {"on_each_member's_sign": {"agree": 4, "disagree": 0}, "on_each_pair's_order": {"agree": 5, "disagree": 1}}, "PBEsol against r²SCAN": {"on_each_member's_sign": {"agree": 4, "disagree": 0}, "on_each_pair's_order": {"agree": 6, "disagree": 0}, "mean_difference": -0.0442, "mean_absolute_difference_as_percent_of_the_mean_size": 10.4, "mean_absolute_difference_in_changes_between_members_as_percent_of_their_mean_size": 10.1}, "RPBE against r²SCAN": {"on_each_member's_sign": {"agree": 4, "disagree": 0}, "on_each_pair's_order": {"agree": 5, "disagree": 1}, "mean_difference": -0.0257, "mean_absolute_difference_as_percent_of_the_mean_size": 16.3, "mean_absolute_difference_in_changes_between_members_as_percent_of_their_mean_size": 24.6}}}]}